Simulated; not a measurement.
{"formula": "WOI3", "space_group": "P4_2/mnm", "property": "dielectric response", "method": {"name": "r²SCAN+U+rVV10 (U = 3 eV on W) finite displacements for the vibrations and the Born charges, by forces and Berry phases, and HSE06 perturbation theory for the electronic permittivity, at 0 K, in its magnetic order", "program": "dft", "known_error": "In our tests of this method on magnetic insulators in which HSE06 gave a value, most of them with a U, the electronic permittivity was typically 5% from the measured one (12 crystals, whose mean errors reached 10%), and the static one typically 7% (15, many measured at room temperature, whose mean errors reached 21%), but no tested crystal was made of layers or chains or had a moment on a 4d or 5d metal."}, "notes": ["Perturbation theory here doesn't take r²SCAN with spin, so the electronic permittivity is HSE06's, on the same structure.", "The indices and the reflectance, at normal incidence, hold well below the gap and above the vibrations, and the polarisability is by Clausius and Mossotti's relation. A single permittivity is a mean over directions, and the single index and the reflectance follow from the mean electronic permittivity. The principal indices are listed lowest first, and the birefringence is their spread.", "Tensors have x along a and y in the plane of a and b, and a Born tensor is that of the atom at its site's listed position, with a row for each direction of the field. An element's sites are numbered in the structure's order.", "The listed frequencies are harmonic, at Γ and transverse, with each degenerate set given once. Stability away from Γ wasn't calculated.", "The values leave out spin–orbit coupling.", "The remaining notes are on the crystal's structure and ground state.", "The magnetic orders were compared without spin–orbit coupling, which is strong on W, and can change which is lowest.", "r²SCAN+U+rVV10 can choose the wrong magnetic order, or give one to a crystal that really has none.", "A U can give moments to a compound with one d electron that really has none, as it does the metal SrVO₃, and VO₂, whose ions really pair."], "caution": "Some of these results are doubtful; see the notes after them.", "values": {"static_permittivity": 20.9, "electronic_permittivity": 7.59, "ionic_permittivity": 13.3, "refractive_index": 2.75, "principal_refractive_indices": [2.569, 2.569, 3.094], "birefringence": 0.526, "reflectance_below_the_gap": 0.218, "electronic_polarisability_Å3_per_formula_unit": 25.0, "static_permittivity_tensor": [[7.78, 0, 0], [0, 7.78, 0], [0, 0, 47.0]], "electronic_permittivity_tensor": [[6.6, 0, 0], [0, 6.6, 0], [0, 0, 9.57]], "born_charges_e": [{"site": "W", "mean": 6.13, "tensor": [[3.56, 0.77, 0], [0.77, 3.56, 0], [0, 0, 11.28]]}, {"site": "O", "mean": -4.04, "tensor": [[-0.81, 0.22, 0], [0.22, -0.81, 0], [0, 0, -10.49]]}, {"site": "I1", "mean": -0.78, "tensor": [[-1.06, -0.64, 0], [-0.64, -1.06, 0], [0, 0, -0.23]]}, {"site": "I2", "mean": -0.66, "tensor": [[-0.24, -0.03, 0], [0.06, -1.45, 0], [0, 0, -0.27]]}], "infrared_active_frequencies_cm-1": [31, 54, 58, 65, 76, 131, 137, 173, 188, 352, 370, 484], "permittivity_that_each_adds": [0.01, 0.02, 8.42, 0.72, 0.01, 0.0, 0.16, 0.38, 0.11, 0.08, 0.02, 3.35], "other_optical_frequencies_cm-1": [18, 24, 33, 42, 52, 54, 56, 59, 59, 60, 60, 64, 65, 66, 70, 71, 82, 119, 120, 138, 139, 173, 180, 182, 186, 359, 360, 361, 362, 484, 485], "highest_polar_longitudinal_frequency_cm-1": 696}, "structure": {"cell": {"a": 12.693, "c": 3.784}, "sites": [["W", "4f", 0.116, 0.116, 0], ["O", "4g", 0.3888, 0.6112, 0], ["I", "4g", 0.1075, 0.8925, 0], ["I", "8i", 0.1089, 0.3273, 0]], "relaxed_in": "r²SCAN+U+rVV10 (U = 3 eV on W)", "starting_structure": "a calculated one from the Materials Project"}, "ground_state": {"method": "r²SCAN+U+rVV10", "program": "dft", "energy_above_hull_meV_per_atom": 17, "magnetic_order": "antiferromagnetic"}, "notes_on_the_results": {"notes": ["Of the 13.3 that the ions add to the mean permittivity, 8.42 comes from the vibration at 58 cm⁻¹ (kinetic energy 63% W and 37% I) and 3.35 from that at 484 cm⁻¹ (97% O). The polar vibrations' mean frequency, weighted by what each adds and taken over inverse squares, is 70 cm⁻¹.", "The lowest optical vibration's kinetic energy is 76% I and 22% W, and the highest one's 97% O.", "The lowest frequency is too near zero to tell whether the crystal would distort, since for such a vibration a real one under 20 cm⁻¹ can't be told from an imaginary one.", "Where the gap without exact exchange is narrow or closed, as it is here, HSE06's electronic permittivity can be far off.", "The structure's symmetry forbids piezoelectricity.", "A comparison in PBEsol, with a U of 6.2 eV on W, without dispersion forces, on the crystal relaxed again, gave no result. The response to a field would need more k-points than we allow for this cell. That relaxation, and any run in PBEsol with phonons or Berry phases, count in this record's times, but not in its values.", "The remaining notes are on the crystal's structure and ground state.", "Learned potentials relaxed some other structures of this formula and put them higher, and DFT didn't calculate them, so one may still be lower.", "A U works against bonds between atoms of Mo or W, and favours moments in their place. In this crystal, atoms of Mo or W have moments, and their polyhedra share edges or faces. Not all such neighbours really bond. But if these do, their moments, their couplings and the gap may be false, and a form with shorter bonds may be more stable. An oxide may also seem much more stable than it is: of 36 with such moments, the U lowered the energy above the hull in 28, and by over 100 meV per atom in 11.", "The gap in r²SCAN+U+rVV10 may be too narrow, but a U on Mo or W can also open a gap in a crystal that is really a metal."]}, "run_times": {"this_property": ["r²SCAN+U+rVV10 finite-difference Γ-point phonons with their ground state (20 atoms, 40 k-points, spin-polarised): 8.7 min on 16 vCPUs (AMD EPYC).", "r²SCAN+U+rVV10 single point with Berry-phase polarisation, 14 runs (20 atoms, 90 k-points, spin-polarised): 30 s to 1.7 min each on 16 vCPUs, summing to 16 min.", "HSE06 single point (20 atoms, 12 k-points, spin-polarised): 14 min on 16 vCPUs (Intel Xeon).", "HSE06 DFPT permittivity and Born charges with their ground state (20 atoms, 12 k-points, further k-points of its own for the field's response, spin-polarised): 34 min on 32 vCPUs (AMD EPYC).", "PBEsol+U single point, 6 runs (20 atoms, spin-polarised): from 8 s (8 k-points, light settings) to 28 s (16 k-points) on 4 vCPUs (AMD EPYC), summing to 2.0 min.", "PBEsol+U single point (20 atoms, 64 k-points, spin-polarised): 22 s on 16 vCPUs (AMD EPYC).", "PBEsol+U search for the lowest filling of the orbitals, 2 runs (20 atoms, 4 k-points, spin-polarised, light settings): 13 to 40 s each on 4 vCPUs (AMD EPYC).", "PBEsol+U relaxation, 2 runs (20 atoms, spin-polarised): 27 s (56 k-points, 3 steps) and 38 s (32 k-points, 7 steps) on 16 vCPUs (AMD EPYC).", "PBEsol+U single point with band energies, 2 runs (20 atoms, 56 k-points, spin-polarised): 23 s (bands at 12 k-points) and 45 s (bands at 67 k-points) on 16 vCPUs (AMD EPYC).", "PBEsol+U DFPT Γ-point phonons, permittivity and Born charges with their ground state (20 atoms, 56 k-points, spin-polarised): 27 min on 32 vCPUs (AMD EPYC).", "PBEsol+U DFPT permittivity and Born charges with their ground state (20 atoms, 256 k-points, spin-polarised): 39 min on 32 vCPUs (AMD EPYC).", "Together these used 65 vCPU-hours."]}}